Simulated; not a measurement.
{"formula": "La4Co2In5", "space_group": "P2/m", "property": "magnetic ordering temperature, exchange couplings and magnons", "method": {"name": "r²SCAN linear response, with a classical Monte Carlo", "program": "The DFT code and UppASD 6.0.2"}, "notes": ["These values belong to the calculated collinear order, which may well not be the real one, and another order would have others.", "The spins are turned slightly, with all the electrons free to relax, and the energy is mapped on E = −Σ J e·e over pairs of unit vectors, so a positive J favours parallel spins.", "The model leaves out anisotropy, which can hold a collinear order against a small gain.", "The Curie–Weiss temperature is much rougher than an ordering temperature, and can have the wrong sign where couplings compete.", "A coupling's neighbours are the number of such pairs that an atom of its first site has, on average.", "An element's sites are numbered as they come in the structure.", "The remaining notes are on the crystal's structure and ground state.", "r²SCAN puts the magnetic metals Cr, Fe and Co too low in energy beside many of their compounds, so one that has been made can seem unstable, most of all where that element is among its competing phases.", "r²SCAN can give a metal moments that are too large, or that the real one lacks, and can choose the wrong order."], "caution": "The crystal's structure or ground state is in some doubt; see the notes after the results.", "structure": {"cell": {"a": 7.983, "b": 3.723, "c": 9.977, "beta": 95.87}, "sites": [["La", "2m", 0.2624, 0, 0.5544], ["La", "2m", 0.3394, 0, 0.1506], ["Co", "2n", 0.4439, 0.5, 0.3834], ["In", "1b", 0, 0.5, 0], ["In", "2n", 0.0535, 0.5, 0.3045], ["In", "2n", 0.3083, 0.5, 0.8463]], "relaxed_in": "r²SCAN", "starting_structure": "a calculated one from the Alexandria database"}, "values": {"curie_temperature_K": null, "mean_field_temperature_K": null, "curie_weiss_temperature_K": 758, "model_keeps_the_order": false, "magnon_bandwidth_meV": null, "mean_spins_by_hirshfeld_partitioning_μB": {"Co": 1.33}, "chief_couplings": [{"pair": "Co–Co", "distance_Å": 2.41, "neighbours": 1, "J_meV": 119.2}, {"pair": "Co–Co", "distance_Å": 3.72, "neighbours": 2, "J_meV": 37.8}, {"pair": "Co–Co", "distance_Å": 4.43, "neighbours": 2, "J_meV": -6.4}, {"pair": "Co–Co", "distance_Å": 7.45, "neighbours": 2, "J_meV": 6.1}, {"pair": "Co–Co", "distance_Å": 9.98, "neighbours": 2, "J_meV": 0.5}, {"pair": "Co–Co", "distance_Å": 12.3, "neighbours": 1, "J_meV": 1.8}]}, "ground_state": {"method": "r²SCAN", "program": "dft", "energy_above_hull_meV_per_atom": 167, "magnetic_order": "ferromagnetic", "kind_of_order_is_decided_in_this_method": false}, "notes_on_the_results": {"notes": ["In this calculation it is a metal. The moments on La1 (0.34 μB) and La2 (0.25 μB) count as induced, and not as spins. Induced moments are by Hirshfeld's partitioning. The spins of Co are given the atoms' own moments, by Hirshfeld's partitioning, since the DFT code's figure for the moment that turns with each is much smaller, or of the other sign. The magnons depend on that choice, and are rough.", "All of one atom's couplings add up to: Co +196 meV. The model fades them out between 12 and 24 Å, and each sum is of the faded ones, though the chief couplings are given whole.", "Cooled in UppASD, the model ends in a spiral with a period of about 31 Å, 1.3 meV per spin below this order. That gain is 1.3% of the cooled state's energy. In that state the Co–Co pairs at 9.88 Å that are parallel in this order have a mean cosine of −0.68, and the Co–Co pairs at 12.68 Å that are parallel in this order have a mean cosine of −0.66.", "In a classical Monte Carlo (UppASD) the cooled state orders at 219 K, against 768 K in mean field. Since that state isn't the collinear order that was calculated, neither of its temperatures is given as a value.", "The response is on a k-mesh of 320 points, with a smearing of 0.1 eV.", "A metal's distant couplings converge slowly. In our test on 142 metals of up to 16 atoms, by the force theorem, a k-mesh 1.5 times as fine, with the couplings faded out by 36 Å, changed the mean-field temperature by a median 1%. It changed those stiffnesses and magnon speeds that we would give as values by a median 3%, and one in ten by over 14%, and it reversed the order's stability against small turns in 9 of the metals.", "The remaining notes are on the crystal's structure and ground state.", "The magnetic order is undecided, since the lowest states are too close to rank with confidence."]}, "run_times": {"this_property": ["r²SCAN single point (11 atoms, 60 k-points, spin-polarised, light settings): 34 s on 4 vCPUs (Intel Xeon).", "r²SCAN single point with exchange couplings (11 atoms, 320 k-points, spin-polarised): 7.9 min on 16 vCPUs (Intel Xeon).", "UppASD, classical Heisenberg Monte Carlo temperature scan with the model's ground state (2 spins and 391 couplings per cell, supercells of some thousands of spins): 10 min on 2 vCPUs (AMD EPYC).", "Together these used 2.5 vCPU-hours."]}}